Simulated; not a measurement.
{"formula": "Ni4Rh3Zn", "space_group": "I4/mmm", "property": "plasma frequency and Fermi velocity", "method": {"name": "r²SCAN", "program": "The DFT code and BoltzTraP2 26.3.1", "known_error": "In our tests on 28 metals, its plasma frequencies missed the measured ones by 13% in the median and were mostly too high, most of all in the magnets Fe and FeSn, at 1.7 and 2.6 times the measured."}, "notes": ["BoltzTraP2 interpolated the bands from 1183 irreducible k-points. The sums over the Fermi surface are at 300 K, without spin–orbit coupling. The plasma frequency is Drude's, unscreened. All electrons are taken to have one mean free path λ, which isn't calculated. Correlations that make electrons heavier are left out.", "These are the figures of the magnetic order that is given, and can change much with that order.", "The remaining notes are on the crystal's structure and ground state.", "r²SCAN can give a metal moments that are too large, or that the real one lacks, and can choose the wrong order."], "caution": "The crystal's structure or ground state is in some doubt; see the notes after the results.", "values": {"plasma_frequency_eV": 4.37, "rms_fermi_velocity_1e5_m_per_s": 3.3, "resistivity_times_mean_free_path_1e-16_ohm_m2": 10.2, "lowest_plasma_frequency_eV": 3.42, "highest_plasma_frequency_eV": 4.77, "resistivity_times_mean_free_path_along_best_axis_1e-16_ohm_m2": 8.94, "resistivity_times_mean_free_path_along_worst_axis_1e-16_ohm_m2": 14.4, "spin_polarisation_of_current_percent": 8}, "structure": {"cell": {"a": 3.669, "c": 14.589}, "sites": [["Ni", "8g", 0, 0.5, 0.1261], ["Rh", "2a", 0, 0, 0], ["Rh", "4e", 0, 0, 0.2518], ["Zn", "2b", 0, 0, 0.5]], "relaxed_in": "r²SCAN", "starting_structure": "a calculated one from the Alexandria database"}, "ground_state": {"method": "r²SCAN", "program": "dft", "energy_above_hull_meV_per_atom": 64, "magnetic_order": "ferromagnetic"}, "notes_on_the_results": {"notes": ["The plasma frequency is 4.77 eV in the ab plane and 3.42 along c, with a root mean square of 4.37.", "The resistivity times λ is 8.94 × 10⁻¹⁶ Ω m² in the ab plane and 14.4 along c, with a harmonic mean of 10.2.", "The mean plasma frequency is 3.21 eV for the majority spin and 2.96 eV for the minority spin, which add in squares. In these sums the two spins have 0.14 and 0.68 states per eV and atom, with root-mean-square velocities of 5.83 and 2.46 × 10⁵ m/s. With one relaxation time, the current's spin polarisation is 8%, in favour of the majority spin.", "The remaining notes are on the crystal's structure and ground state.", "The ground state leaves out spin–orbit coupling, which is strong on Rh, and can change or remove the moments, and with them the order and any gap."]}, "run_times": {"this_property": ["r²SCAN single point with band energies, 9 runs (8 atoms, 1,125 k-points, spin-polarised): from 15 s (bands at 525 k-points) to 46 s (bands at 320 k-points) on 16 vCPUs, summing to 4.3 min.", "BoltzTraP2, band interpolation and Boltzmann transport, 4 runs (8 atoms): from 13 s (16 bands, 87 irreducible k-points) to 23 s (18 bands, 1,183 irreducible k-points) on 4 vCPUs (Intel Xeon), summing to 66 s.", "Together these used 73 vCPU-minutes."]}}